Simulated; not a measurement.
{"formula": "C15H16ClN3O4", "space_group": "P-1", "property": "orbital make-up of the electronic states", "method": {"name": "r²SCAN+rVV10, with Löwdin's projections of the states", "program": "our DFT code", "known_error": "In our tests on 61 crystals, our DFT code and VASP agreed within 0.05 eV on a centre and 1 point on a share nine times in ten, but another choice of orbitals often changes a share by 10 to 60% of itself, and typically moves a centre by 0.1 eV, or by 0.3 for an early metal's d and 0.7 for a metal's p."}, "notes": ["Our DFT code projects the states on free atoms' orbitals, made orthogonal by Löwdin's method, and our own script averages over energy, so counts and shares are approximate.", "A shell's centre is the mean energy of the middle 80% of its filled states, over all its element's atoms, and its marks are the means around their 10% and 90% points. Its count includes its share of the bonds, so a formally empty shell has one too.", "Energies are from the valence-band top, and states are counted down to −12 eV. A shell may have gaps between its marks, so its centre is a mean and needn't be a level. Weight in a distant band can pull a mark far out, and the centre too.", "The shares of the highest filled and the lowest empty state are means over any states that are degenerate with them. Those within 0.3 eV can differ, since a flatter band nearby can outweigh that state.", "The rest of the states lies in shells that aren't named, such as most elements' outer s, or in no orbital, as between the atoms.", "The remaining notes are on the crystal's structure and ground state.", "In a crystal of molecules, the gap in r²SCAN+rVV10 was typically 35 to 45% narrower than by G₀W₀ in our tests."], "caution": "Some of these results are doubtful; see the notes after them.", "structure": {"cell": {"a": 8.505, "b": 8.566, "c": 11.506, "alpha": 70.51, "beta": 73.29, "gamma": 73.05}, "sites": [["C", "2i", -0.0065, 0.1123, 0.1118], ["C", "2i", 0.0625, 0.3257, 0.9031], ["C", "2i", 0.1105, 0.2149, 0.0132], ["C", "2i", 0.1682, 0.4256, 0.8136], ["C", "2i", 0.2703, 0.1039, 0.6542], ["C", "2i", 0.262, 0.9975, 0.586], ["C", "2i", 0.2784, 0.3095, 0.2556], ["C", "2i", 0.2698, 0.2046, 0.0315], ["C", "2i", 0.3256, 0.4131, 0.8335], ["C", "2i", 0.3548, 0.1629, 0.2216], ["C", "2i", 0.3801, 0.3021, 0.9413], ["C", "2i", 0.3924, 0.0589, 0.7217], ["C", "2i", 0.3778, 0.8474, 0.5853], ["C", "2i", 0.4462, 0.7169, 0.0416], ["C", "2i", 0.4974, 0.1938, 0.3468], ["H", "2i", 0.0268, 0.865, 0.7964], ["H", "2i", 0.0599, 0.6677, 0.1117], ["H", "2i", 0.0409, 0.9753, 0.1252], ["H", "2i", 0.1285, 0.855, 0.9136], ["H", "2i", 0.1308, 0.5095, 0.7272], ["H", "2i", 0.1673, 0.4012, 0.2321], ["H", "2i", 0.1641, 0.035, 0.5331], ["H", "2i", 0.1788, 0.2219, 0.6547], ["H", "2i", 0.257, -0.0009, 0.1896], ["H", "2i", 0.3362, 0.4212, 0.3751], ["H", "2i", 0.3649, 0.6689, 0.1316], ["H", "2i", 0.3765, 0.7628, 0.5338], ["H", "2i", 0.3908, 0.8505, 0.0024], ["H", "2i", 0.407, 0.1322, 0.7769], ["H", "2i", 0.411, 0.4861, 0.7619], ["H", "2i", 0.4456, 0.6484, 0.9766], ["O", "2i", 0.0159, 0.6849, 0.5244], ["O", "2i", 0.1218, 0.6621, 0.3146], ["O", "2i", 0.1869, 0.8686, 0.3775], ["O", "2i", 0.3063, 0.5769, 0.4547], ["N", "2i", 0.3233, 0.0909, 0.1417], ["N", "2i", 0.3671, 0.3272, 0.3307], ["N", "2i", 0.4925, 0.0902, 0.2796], ["Cl", "2i", 0.1555, 0.6988, 0.4182]], "relaxed_in": "r²SCAN+rVV10", "starting_structure": "a measured one from the Crystallography Open Database"}, "values": {"filled_shells": {"C 2p": {"electrons_per_atom": 2.8, "centre_eV": -5.15, "lower_mark_eV": -9.2, "upper_mark_eV": -1.3}, "H 1s": {"electrons_per_atom": 0.6, "centre_eV": -5.95, "lower_mark_eV": -9.8, "upper_mark_eV": -3.5}, "O 2p": {"electrons_per_atom": 4.7, "centre_eV": -4.12, "lower_mark_eV": -8.8, "upper_mark_eV": -1.8}, "N 2p": {"electrons_per_atom": 3.3, "centre_eV": -6.43, "lower_mark_eV": -10.6, "upper_mark_eV": -1.6}, "Cl 3p": {"electrons_per_atom": 1.4, "centre_eV": -8.65, "lower_mark_eV": -8.9, "upper_mark_eV": -6.9}}, "shares_within_0.3_eV_of_the_valence_band_top_percent": {"C 2p": 66, "N 2p": 29, "H 1s": 2, "the rest": 3}, "shares_within_0.3_eV_of_the_conduction_band_bottom_percent": {"C 2p": 80, "N 2p": 15, "the rest": 4}, "shares_of_the_highest_filled_state_percent": {"C 2p": 67, "N 2p": 28, "H 1s": 2, "the rest": 3}, "shares_of_the_lowest_empty_state_percent": {"C 2p": 84, "N 2p": 11, "the rest": 5}}, "ground_state": {"method": "r²SCAN+rVV10", "program": "our DFT code", "energy_above_hull_meV_per_atom": 416, "magnetic_order": "none"}, "notes_on_the_results": {"notes": ["What a shell has below the lowest energy that is counted, as in the 2s bands of N, O and F, is left out, so its count can be short. That limit may run through a band here, so the marks and centres of N 2p may depend on it."]}, "run_times": {"this_property": ["Our DFT code, r²SCAN+rVV10 single point with density of states (78 atoms, 48 k-points, 294-point k-mesh for the density of states): 9.0 min on 16 vCPUs (Intel Xeon)."]}}